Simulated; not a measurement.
{"formula": "La12In3Sn", "space_group": "P4/mmm", "property": "magnetic ground state among collinear orders", "method": {"name": "r²SCAN", "program": "dft", "known_error": "On metals with no moment on V to Ni or in an f shell in our tests, it told rightly whether a magnet has a net moment or is an antiferromagnet in 4 of 7, gave moments to 7 of 18 that have no magnetic order, and made weak magnets' moments several times too large. Its competing phases and elements may have used any of our builds. Put on one zero, their energies agreed within 0.13 meV per atom in nine of ten, but about one magnetic run in fifty ended in another state."}, "notes": ["The moments are spins alone, and a site's is that within a sphere whose radius is about 0.4 of its atom's shortest bond.", "A label such as La1 counts that element's sites, in the structure's order.", "The values with spin–orbit coupling rest on a further run, with no atom moved and the spins started along c. All the others leave it out.", "The polarisation is averaged over about 0.1 eV."], "caution": "Some of these results are doubtful; see the notes after them.", "values": {"magnetic_order": "ferromagnetic", "kind_of_order_is_decided_in_this_method": false, "net_moment_μB_per_formula_unit": 3.38, "magnetisation_T": 0.076, "site_moments_μB": {"La1": 0.16, "La2": 0.22, "La3": 0.18, "La4": 0.19, "La5": 0.18, "In2": -0.03, "Sn": -0.04}, "spin_polarisation_at_fermi_level_percent": 5, "with_spin_orbit": {"net_spin_moment_μB_per_formula_unit": 1.4}, "without_it_on_the_same_k_points": {"net_spin_moment_μB_per_formula_unit": 1.34}, "list_of_orders": [{"order": "parallel spins", "energy_meV_per_magnetic_atom": 0}, {"order": "spins opposed in half of the La1–La3 pairs at 5.08 Å (0.2 μB on only 2/3 of the La)", "energy_meV_per_magnetic_atom": 2.2}, {"order": "spins opposed in all of the La5–La5 pairs at 5.01 Å and half of the La1–La3 pairs at 5.08 Å (0.2 μB on only half of the La)", "energy_meV_per_magnetic_atom": 2.7}]}, "structure": {"cell": {"a": 5.07, "c": 20.31}, "sites": [["La", "1a", 0, 0, 0], ["La", "1b", 0, 0, 0.5], ["La", "2g", 0, 0, 0.2499], ["La", "4i", 0, 0.5, 0.1257], ["La", "4i", 0, 0.5, 0.3767], ["In", "1c", 0.5, 0.5, 0], ["In", "2h", 0.5, 0.5, 0.2506], ["Sn", "1d", 0.5, 0.5, 0.5]], "relaxed_in": "r²SCAN", "starting_structure": "a calculated one from the Alexandria database"}, "ground_state": {"method": "r²SCAN", "program": "dft", "energy_above_hull_meV_per_atom": 3}, "notes_on_the_results": {"notes": ["By their coarse meshes of k-points, the list's energies can be several meV off.", "The magnetic order is undecided, since the lowest states are too close to rank with confidence. One of them has a net moment of 0.1 μB per formula unit, and the values are for another. DFT often gives a metal weak moments that the real one lacks, so this one's may not be real.", "This is the lowest state found from 71 collinear starts. The list's distances and energies, per La, are from rougher runs with fewer k-points, on the structure relaxed from parallel spins. With the full k-points, and relaxed only where that promised a gain, the best other state lies 1.7 meV per La higher. The list leaves out further states, from +3.4 up.", "Its states at the Fermi level have no value with spin–orbit coupling, since the ground state and the further runs with it and without it don't all have the same net moment, which may or may not be the coupling's doing."]}}